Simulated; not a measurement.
{"formula": "CaGa4O7", "space_group": "C2/c", "property": "lattice thermal conductivity", "of": {"temperature_K": 600}, "method": {"name": "the phonons' Boltzmann equation with three-phonon, four-phonon and isotope scattering, and wave-like tunnelling between branches, on forces from r²SCAN", "program": "The DFT code, phono3py 4.13 and FourPhonon 1.3, with our own scripts for the force constants", "known_error": "In our test of r²SCAN near 300 K on 44 crystals that are bonded in three dimensions, it lay typically 13% above single crystals' measured values and 50% above polycrystals', and one in ten was off by a factor of 2."}, "notes": ["The conductivity is a mean over directions, for the perfect lattice as it is at 0 K, whether or not that survives to this temperature.", "The force constants were fitted to the forces in 70 randomly displaced supercells, with Born charges found by perturbation theory with r²SCAN.", "The strongest bonds set the cubic forces' share, which says little of a loosely held atom.", "The carriers' medians are weighted by the heat that each mode carries, and that of the free path needn't be the product of the other two. These medians follow whichever modes still carry the heat, so more scattering can raise them.", "Branches are counted from the lowest at each wavevector.", "The phonons' mesh has 270 wavevectors, and a listed mode's share of the heat is that of all its equivalent wavevectors together. The modes nearest Γ also stand for the longer waves that the mesh misses, so their shares, and those of the lowest frequencies, depend on the mesh. The four-phonon rates are sampled at random, so the lifetime and share of a mode that is scattered mostly that way can be far off.", "Tunnelling between branches is in the conductivity, and is left out of the shares of the heat and of the medians.", "The grains' walls are taken to scatter every phonon. The values by axis within one grain have the bulk crystal's tunnelling.", "An element's sites are numbered in the order in which the structure lists them.", "Wavevectors q are in the reciprocal axes of the conventional cell.", "The remaining notes are on the crystal's structure and ground state.", "The gap in r²SCAN is typically 20 to 30% too narrow, by our tests."], "structure": {"cell": {"a": 13.113, "b": 9.119, "c": 5.617, "beta": 104.78}, "sites": [["Ca", "4e", 0, 0.2066, 0.25], ["Ga", "8f", 0.121, 0.4365, 0.7447], ["Ga", "8f", 0.16, 0.0852, 0.8134], ["O", "4e", 0, 0.464, 0.25], ["O", "8f", 0.1136, 0.25, 0.6355], ["O", "8f", 0.1141, 0.0659, 0.0935], ["O", "8f", 0.1929, 0.4384, 0.0801]], "relaxed_in": "r²SCAN", "starting_structure": "a measured one from the Crystallography Open Database"}, "values": {"conductivity_W_per_m_K": 3.7, "conductivity_by_axis_W_per_m_K": {"a": 3.1, "b": 3.1, "c": 4.6}, "principal_conductivities_W_per_m_K": [3.1, 3.1, 4.8], "isotopically_pure_conductivity_W_per_m_K": 3.7, "conductivity_in_100_nm_grains_W_per_m_K": 3.0, "conductivity_by_axis_within_one_100_nm_grain_W_per_m_K": {"a": 2.5, "b": 2.4, "c": 3.9}, "frequency_below_which_heat_is_carried_in_100_nm_grains_cm-1": {"50%": 71, "90%": 230}, "percent_of_heat_by_the_lowest_three_branches_in_100_nm_grains": 57, "lattice_thermal_diffusivity_mm2_per_s": 1.3, "isochoric_heat_capacity_MJ_per_m3_K": 2.81, "heat_carriers": {"median_free_path_nm": 18, "median_speed_km_per_s": 2.7, "median_lifetime_ps": 6.1, "percent_of_heat_capacity_that_carries_half_the_heat": 0.9}, "frequency_below_which_heat_is_carried_cm-1": {"50%": 61, "90%": 200}, "percent_of_heat_by_frequency_cm-1": {"0 to 50": 39, "50 to 100": 34, "100 to 150": 12, "150 to 200": 6, "200 to 250": 4, "250 to 300": 2, "over 300": 4}, "percent_of_heat_by_branch": {"1": 23, "2": 26, "3": 17, "4": 3, "5": 3, "6": 2, "7 to 72": 26}, "modes_that_carry_the_most_heat": [{"branch": 2, "at": "q = (0, 1/5, 0)", "equivalent_wavevectors": 2, "frequency_cm-1": 25, "speed_km_per_s": 3.3, "lifetime_ps": 55, "percent_of_heat": 3.5}, {"branch": 2, "at": "q = (0, 0, 1/9)", "equivalent_wavevectors": 2, "frequency_cm-1": 21, "speed_km_per_s": 3.2, "lifetime_ps": 59, "percent_of_heat": 3.0}, {"branch": 3, "at": "q = (0, 1/5, 0)", "equivalent_wavevectors": 2, "frequency_cm-1": 47, "speed_km_per_s": 6.3, "lifetime_ps": 13, "percent_of_heat": 2.8}, {"branch": 1, "at": "q = (1/3, 0, 0)", "equivalent_wavevectors": 2, "frequency_cm-1": 23, "speed_km_per_s": 2.9, "lifetime_ps": 49, "percent_of_heat": 2.7}, {"branch": 3, "at": "q = (1/3, 0, 0)", "equivalent_wavevectors": 2, "frequency_cm-1": 52, "speed_km_per_s": 5.7, "lifetime_ps": 9.0, "percent_of_heat": 1.9}, {"branch": 3, "at": "q = (0, 1/5, 1/9)", "equivalent_wavevectors": 4, "frequency_cm-1": 62, "speed_km_per_s": 5.7, "lifetime_ps": 6.3, "percent_of_heat": 1.9}, {"branch": 2, "at": "q = (0, 1/5, 1/9)", "equivalent_wavevectors": 4, "frequency_cm-1": 35, "speed_km_per_s": 3.4, "lifetime_ps": 16, "percent_of_heat": 1.8}, {"branch": 2, "at": "q = (1/3, 1/5, 0)", "equivalent_wavevectors": 4, "frequency_cm-1": 35, "speed_km_per_s": 3.0, "lifetime_ps": 20, "percent_of_heat": 1.8}], "heat_capacity_weighted_anharmonic_linewidth_percent_of_frequency": 3.1, "cubic_forces_at_classical_thermal_displacements_percent_of_harmonic": 23, "four_phonon_percent_of_heat_carrying_phonons_scattering": 16, "tunnelling_percent_of_conductivity": 19}, "ground_state": {"method": "r²SCAN", "program": "dft", "energy_above_hull_meV_per_atom": 0, "magnetic_order": "none"}, "notes_on_the_results": {"notes": ["The direction of the lowest principal value lies 4° from a.", "The conductivity would be 17% higher without four-phonon scattering, and 1% lower in the relaxation-time approximation.", "Our own correction for the longest sound waves, which phono3py's mesh samples poorly, gives 12% of the conductivity.", "Tunnelling isn't calculated again for the mean values without four-phonon scattering, with one isotope of each element and in grains, but is held at 0.71 W/(m K).", "By the fitted force constants, the lowest optical mode at Γ is 84 cm⁻¹, moving the atoms mostly along c, with 80% of its kinetic energy on Ga (53% on Ga1 and 27% on Ga2) and 20% on O (10% on O4); and the lowest mode of the waves that double the cell, at the zone-boundary point q = (1, 0, 0), is 30 cm⁻¹, moving the atoms mostly along a, with 59% of its kinetic energy on Ga (36% on Ga2 and 23% on Ga1), 28% on O (13% on O4 and 11% on O3) and 13% on Ca. Under 40 cm⁻¹ the fit can be off by tens of cm⁻¹, and can hide a weak instability.", "A separate calculation of its harmonic spectrum, by frozen waves, found no imaginary mode at its own wavevectors."]}, "run_times": {"this_property": ["Drawing of randomly displaced supercells: 3 s on 4 vCPUs (AMD EPYC).", "r²SCAN single point, 72 runs: from 8 s (96 atoms, 2 k-points) to 32 s (120 atoms, 2×2×2 k-mesh) on 16 vCPUs (AMD EPYC), summing to 20 min.", "r²SCAN single point, 2 runs (72 atoms, 3 k-points): 19 s each on 4 vCPUs (AMD EPYC).", "r²SCAN DFPT permittivity and Born charges with their ground state (24 atoms, 32 k-points, further k-points of its own for the field's response): 33 s on 16 vCPUs (AMD EPYC).", "phono3py and FourPhonon, phonon Boltzmann transport with three-phonon scattering and randomly sampled four-phonon processes, after a fit of force constants to given forces (24 atoms, 270 three-phonon q-points): 10 min on 16 vCPUs (AMD EPYC).", "Together these used 8.1 vCPU-hours."]}}